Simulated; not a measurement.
{"material": "Ti₂AlC on GaSb(110)", "family": "semiconductors under one contact", "design": {"semiconductor": "GaSb", "face": "(110)", "contact": "Ti2AlC"}, "name": "Ti₂AlC on GaSb(110)", "semiconductor": "GaSb", "semiconductor_face": "(110)", "contact": "Ti2AlC", "contact_structure": "MAX phase", "contact_space_group": "P6_3/mmc", "spin": "none, so any magnetic order is left out", "terminating_element": null, "segregated_element": null, "method": "Periodic cells of alternating semiconductor and contact, each with two interfaces and its own orientation of the contact, which takes the strain. The learned potential PET-MAD chose each cell's endings and arrangement. Our DFT code then relaxed all but the semiconductor's middle in r²SCAN (PAW, 480 eV). A barrier joins r²SCAN's Fermi level to the bulk's HSE06 band edges through the electrostatic potential in that middle, with spin–orbit coupling in the valence edge. It and the interface energy are means of the cell's two interfaces. The interface energy is against the bulk semiconductor and the strained contact, whose strain energy is the learned potential's, at the chemical potentials given, and against the pure element for any added atoms. A relaxation has settled once its forces are under 0.12 eV/Å and the next step promises under 0.03 eV, or once they are under 0.35 eV/Å and two steps have gained under 0.03 eV.", "check_against_measurements": {"summary": "The calculated electron barriers were compared with 84 published values, for cleanly laid metals and a few silicides on 16 semiconductors, and their difference between two semiconductors under one contact was 0.42 eV off (root mean square), or 0.38 eV without two partly finished cases. Diamond, SiC, GaN and ZnO were then set aside, as their barriers had been 0.6 to 1.2 eV off in separate checks of changing the contact, and on the other eleven it was 0.30 eV off, against 0.58 eV for predicting none, with barriers that were 0.16 eV too low on average, and nearly 0.4 eV on ZnS, ZnTe and CdTe. The difference between two contacts on one III–V crystal was worse than predicting none, and so was that between two nitrides or other such compounds on Si or Ge. On Ge, counting a later comparison, six of the seven contacts that were calculated under 0.35 eV measure 0.49 to 0.60. The ordered alloys, InAs, GaSb, AlSb, AlP, BP, BAs, BeTe, CdSe, the polar faces of CdS, compound contacts on any of these but Si and Ge, hole barriers, interface energies and the effect of changing the face are unchecked.", "properties": {"electron barrier": {"bar": "missed, with an error in a change of 0.42 eV, against a bar of 0.40 and 1.50 for predicting no change, once two partly finished cases are counted", "least_change_taken_as_resolved": "0.45 eV"}}, "failed": {"a barrier's change between two contacts on one III–V crystal": "an error in a change of 0.22 eV, against a bar of 0.40 and 0.17 for predicting no change", "a barrier's change between two nitrides or other such compounds on Si or Ge": "an error in a change of 0.36 eV, against a bar of 0.40 and 0.26 for predicting no change"}}, "notes": ["a negative interface energy may mean that the two crystals gain by reacting, or may come from a free chemical potential's being put in the middle of its range. The barrier is that of the arrangements found, and another search could give a different one", "every interface is clean and at 0 K; the search lets the outer 3 to 4 Å of each crystal mix, which for a reactive metal can take up most or all of the contact, as that may be only 11 Å thick", "the search is short and can miss the lowest arrangement, and the barriers have no image lowering or band bending", "the k-mesh is shifted to leave out the zone's centre, so states at a band's very edge aren't sampled; a negative barrier means that the Fermi level lies in the band, and its size is rough", "VASP supplied the band edges' small steps from the k-mesh to the true extrema, and the spin–orbit shift"], "electron_barrier_eV": 0.27, "hole_barrier_eV": 0.27, "hse06_band_gap_eV": 0.54, "interface_energy_J_per_m2": -0.04, "values_are": "means over the cells", "cells_without_a_result": 0, "barrier_standard_error_eV": 0.14, "barrier_standard_error_is": "from the 0.14 eV by which such a contact's cells usually scatter", "chemical_potentials_against_the_elements_eV": {"Ga": -0.23, "Sb": -0.23, "Ti": -0.55, "Al": -1.1, "C": -1.1}, "cells": [{"contact_face": "(0001)", "contact_strains_percent": [5.4, -6.4], "area_angstrom2": 79.8, "formula": "C40Al30Ga44Sb44Ti80", "electron_barrier_eV": 0.27, "hole_barrier_eV": 0.27, "interface_energy_J_per_m2": -0.04, "k_mesh": [4, 2, 1], "largest_force_eV_per_angstrom": 0.068, "relaxation_settled": true, "thickest_mixed_layer_angstrom": 0.0, "contact_atoms": 150, "contact_atoms_over_3.6_angstrom_from_the_semiconductors": 124, "structure_from_the_learned_potential": {"lattice_angstrom": [[0.0, 6.132, 0.0], [-13.008, 0.0, 0.0], [-2.994, 2.635, 56.188]], "species": ["Ti", "Ti", "Ti", "Ti", "Ti", "Ti", "Ti", "Ti", "Ti", "Ti", "C", "C", "C", "C", "C", "C", "C", "C", "C", "C", "Ti", "Ti", "Ti", "Ti", "Ti", "Ti", "Ti", "Ti", "Ti", "Ti", "Ga", "Ga", "Ga", "Ga", "Sb", "Sb", "Sb", "Sb", "Ga", "Sb", "Sb", "Ga", "Ga", "Sb", "Sb", "Sb", "Ga", "Ga", "Sb", "Ga", "Ga", "Sb", "Ga", "Sb", "Sb", "Ga", "Sb", "Sb", "Sb", "Ga", "Ga", "Ga", "Sb", "Sb", "Sb", "Ga", "Ga", "Ga", "Sb", "Sb", "Sb", "Ga", "Ga", "Ga", "Sb", "Sb", "Sb", "Ga", "Ga", "Ga", "Sb", "Sb", "Sb", "Ga", "Ga", "Ga", "Sb", "Sb", "Sb", "Ga", "Ga", "Ga", "Ga", "Sb", "Sb", "Ga", "Sb", "Ga", "Sb", "Ga", "Ga", "Ga", "Sb", "Sb", "Ga", "Ga", "Sb", "Sb", "Sb", "Ga", "Sb", "Sb", "Sb", "Ga", "Ga", "Sb", "Ga", "Ga", "Ti", "Ti", "Ti", "Ti", "Ti", "Ti", "Ti", "Ti", "Ti", "Ti", "C", "C", "C", "C", "C", "C", "C", "C", "C", "C", "Ti", "Ti", "Ti", "Ti", "Ti", "Ti", "Ti", "Ti", "Ti", "Ti", "Al", "Al", "Al", "Al", "Al", "Al", "Al", "Al", "Al", "Al", "Ti", "Ti", "Ti", "Ti", "Ti", "Ti", "Ti", "Ti", "Ti", "Ti", "C", "C", "C", "C", "C", "C", "C", "C", "C", "C", "Ti", "Ti", "Ti", "Ti", "Ti", "Ti", "Ti", "Ti", "Ti", "Ti", "Al", "Al", "Al", "Al", "Al", "Al", "Al", "Al", "Al", "Al", "Ti", "Ti", "Ti", "Ti", "Ti", "Ti", "Ti", "Ti", "Ti", "Ti", "C", "C", "C", "C", "C", "C", "C", "C", "C", "C", "Ti", "Ti", "Ti", "Ti", "Ti", "Ti", "Ti", "Ti", "Ti", "Ti", "Al", "Al", "Al", "Al", "Al", "Al", "Al", "Al", "Al", "Al"], "cartesian_positions_angstrom": [[-10.904, 5.19, -18.953], [-8.288, 0.909, -18.954], [-8.28, 3.949, -18.952], [-10.901, 2.124, -18.949], [-0.496, 0.294, -18.918], [-0.501, 3.351, -18.917], [-5.671, 5.829, -18.914], [-5.688, 2.768, -18.898], [-3.093, 1.534, -18.894], [-3.093, 4.592, -18.89], [-7.413, 5.579, -17.832], [-10.019, 3.725, -17.809], [-10.011, 0.694, -17.792], [-12.624, 4.974, -17.774], [-12.621, 1.908, -17.767], [-7.424, 2.531, -17.764], [-4.817, 4.394, -17.747], [-2.22, 0.081, -17.745], [-4.828, 1.319, -17.739], [-2.227, 3.141, -17.726], [-9.148, 5.345, -16.73], [-6.592, 1.068, -16.637], [-1.332, 4.753, -16.619], [-11.739, 3.534, -16.625], [-11.717, 0.459, -16.623], [-9.161, 2.289, -16.624], [-1.328, 1.684, -16.579], [-3.933, 6.042, -16.574], [-3.984, 2.93, -16.571], [-6.547, 4.168, -16.553], [-0.426, 6.098, -14.446], [-10.983, 2.144, -14.41], [-6.269, 2.456, -14.403], [-2.96, 1.878, -14.347], [-7.702, 5.662, -14.389], [-10.657, 5.004, -14.351], [-0.511, 3.294, -14.261], [-4.344, 4.552, -14.227], [-0.017, 0.041, -12.016], [-10.779, 1.499, -11.861], [-6.338, 1.661, -11.839], [-4.424, 5.943, -11.829], [-8.493, 0.169, -11.858], [-2.34, 1.383, -11.82], [-0.024, 4.59, -9.873], [-8.623, 4.61, -9.806], [-10.822, 3.131, -9.793], [-2.207, 3.07, -9.751], [-4.356, 4.57, -9.62], [-6.479, 3.082, -9.631], [-12.991, 6.094, -7.64], [-10.845, 1.553, -7.629], [-8.7, 6.118, -7.601], [-2.131, 1.533, -7.59], [-6.525, 1.498, -7.545], [-4.313, 0.051, -7.531], [0.0, 4.599, -5.42], [-8.672, 4.599, -5.42], [-4.336, 4.599, -5.42], [-10.84, 3.066, -5.42], [-6.504, 3.066, -5.42], [-2.168, 3.066, -5.42], [-10.84, 1.533, -3.252], [-6.504, 1.533, -3.252], [-2.168, 1.533, -3.252], [-8.672, 0.0, -3.252], [-4.336, 0.0, -3.252], [0.0, 0.0, -3.252], [-8.672, 4.599, -1.084], [-4.336, 4.599, -1.084], [0.0, 4.599, -1.084], [-6.504, 3.066, -1.084], [-2.168, 3.066, -1.084], [-10.84, 3.066, -1.084], [-6.504, 1.533, 1.084], [-2.168, 1.533, 1.084], [-10.84, 1.533, 1.084], [-4.336, 0.0, 1.084], [0.0, 0.0, 1.084], [-8.672, 0.0, 1.084], [-4.336, 4.599, 3.252], [0.0, 4.599, 3.252], [-8.672, 4.599, 3.252], [-2.168, 3.066, 3.252], [-10.84, 3.066, 3.252], [-6.504, 3.066, 3.252], [-2.168, 1.533, 5.42], [-10.84, 1.533, 5.42], [-6.504, 1.533, 5.42], [0.0, 0.0, 5.42], [-8.672, 0.0, 5.42], [-4.336, 0.0, 5.42], [-2.175, 3.101, 7.544], [-4.366, 4.582, 7.572], [-12.986, 4.579, 7.576], [-6.516, 3.046, 7.614], [-8.668, 4.615, 7.615], [-10.822, 3.038, 7.617], [-2.215, 1.458, 9.625], [-0.039, 0.017, 9.698], [-8.616, 0.103, 9.734], [-4.356, 6.093, 9.728], [-10.859, 1.521, 9.827], [-6.441, 1.588, 9.859], [-10.877, 3.329, 11.764], [-2.206, 2.861, 11.796], [-0.208, 4.543, 11.804], [-8.605, 4.644, 11.825], [-4.181, 4.595, 11.948], [-6.442, 3.134, 12.072], [-6.239, 1.048, 14.212], [-11.137, 0.17, 14.253], [-2.093, 1.696, 14.241], [-0.738, 5.151, 14.332], [-8.46, 5.327, 14.394], [-10.846, 3.04, 14.415], [-3.734, 5.53, 14.433], [-6.068, 3.827, 14.567], [-4.344, 1.265, 16.522], [-9.528, 0.658, 16.586], [-1.778, 0.011, 16.566], [-12.13, 4.914, 16.568], [-6.933, 5.534, 16.604], [-1.737, 3.14, 16.584], [-12.141, 1.839, 16.583], [-9.459, 3.748, 16.643], [-6.902, 2.479, 16.688], [-4.352, 4.307, 16.67], [-13.016, 0.234, 17.71], [-13.013, 3.304, 17.713], [-2.606, 1.486, 17.732], [-10.392, 5.166, 17.739], [-5.195, 5.777, 17.754], [-7.804, 0.857, 17.772], [-10.412, 2.089, 17.752], [-2.603, 4.551, 17.764], [-5.201, 2.682, 17.795], [-7.781, 3.936, 17.82], [-0.873, 1.686, 18.877], [-11.286, 0.466, 18.898], [-11.286, 3.536, 18.897], [-0.863, 4.76, 18.892], [-3.466, 6.007, 18.904], [-3.461, 2.918, 18.912], [-6.066, 1.069, 18.935], [-8.69, 2.302, 18.93], [-8.674, 5.388, 18.938], [-6.062, 4.149, 18.957], [-9.557, 3.784, 21.204], [-9.554, 0.722, 21.204], [-12.148, 5.014, 21.19], [-12.153, 1.946, 21.188], [-1.733, 0.11, 21.189], [-4.316, 4.42, 21.208], [-1.728, 3.17, 21.191], [-4.334, 1.34, 21.205], [-6.94, 5.634, 21.214], [-6.95, 2.549, 21.213], [-11.281, 3.541, 23.489], [-11.282, 0.475, 23.489], [-0.872, 4.768, 23.488], [-0.872, 1.702, 23.489], [-3.471, 5.998, 23.493], [-6.073, 4.155, 23.49], [-3.47, 2.931, 23.491], [-6.074, 1.089, 23.494], [-8.679, 5.381, 23.491], [-8.679, 2.315, 23.492], [-10.408, 5.16, 24.642], [-10.408, 2.094, 24.643], [-13.009, 0.254, 24.642], [-13.009, 3.321, 24.641], [-2.6, 1.483, 24.644], [-5.201, 5.774, 24.645], [-2.599, 4.549, 24.643], [-5.201, 2.709, 24.644], [-7.805, 0.868, 24.645], [-7.804, 3.935, 24.643], [-9.536, 3.714, 25.8], [-9.537, 0.648, 25.8], [-12.138, 4.94, 25.799], [-12.138, 1.874, 25.8], [-1.73, 0.035, 25.801], [-4.331, 4.328, 25.801], [-1.73, 3.102, 25.8], [-4.331, 1.262, 25.802], [-6.933, 5.554, 25.8], [-6.933, 2.489, 25.801], [-11.272, 3.466, 28.089], [-11.272, 0.4, 28.089], [-0.865, 4.692, 28.09], [-0.865, 1.627, 28.09], [-3.467, 5.919, 28.09], [-6.068, 4.08, 28.089], [-3.466, 2.853, 28.09], [-6.068, 1.014, 28.089], [-8.67, 5.306, 28.089], [-8.67, 2.24, 28.089], [-9.539, 3.709, 30.377], [-9.539, 0.644, 30.376], [-12.141, 4.934, 30.377], [-12.141, 1.868, 30.378], [-1.736, 0.028, 30.378], [-4.338, 4.321, 30.378], [-1.736, 3.094, 30.378], [-4.338, 1.255, 30.378], [-6.938, 5.549, 30.377], [-6.938, 2.483, 30.378], [-10.41, 5.155, 31.528], [-10.41, 2.089, 31.53], [-13.013, 0.248, 31.529], [-13.013, 3.314, 31.53], [-2.609, 1.474, 31.531], [-5.21, 5.768, 31.531], [-2.609, 4.54, 31.53], [-5.21, 2.702, 31.532], [-7.809, 0.865, 31.53], [-7.809, 3.93, 31.53], [-11.281, 3.536, 32.686], [-11.281, 0.469, 32.685], [-0.879, 4.76, 32.684], [-0.879, 1.694, 32.685], [-3.482, 5.987, 32.688], [-6.082, 4.15, 32.688], [-3.482, 2.921, 32.688], [-6.082, 1.084, 32.688], [-8.679, 5.38, 32.684], [-8.678, 2.314, 32.688], [-9.529, 3.816, 34.978], [-9.535, 0.732, 34.975], [-12.158, 5.011, 34.962], [-12.156, 1.943, 34.963], [-1.76, 0.099, 34.971], [-4.358, 4.398, 34.986], [-1.759, 3.17, 34.97], [-4.358, 1.329, 34.985], [-6.949, 5.629, 34.991], [-6.938, 2.569, 34.989]]}, "structure_relaxed_in_r2scan": {"lattice_angstrom": [[0.0, 6.132, 0.0], [-13.008, 0.0, 0.0], [-2.997, 2.629, 56.137]], "species": ["Ti", "Ti", "Ti", "Ti", "Ti", "Ti", "Ti", "Ti", "Ti", "Ti", "C", "C", "C", "C", "C", "C", "C", "C", "C", "C", "Ti", "Ti", "Ti", "Ti", "Ti", "Ti", "Ti", "Ti", "Ti", "Ti", "Ga", "Ga", "Ga", "Ga", "Sb", "Sb", "Sb", "Sb", "Ga", "Sb", "Sb", "Ga", "Ga", "Sb", "Sb", "Sb", "Ga", "Ga", "Sb", "Ga", "Ga", "Sb", "Ga", "Sb", "Sb", "Ga", "Sb", "Sb", "Sb", "Ga", "Ga", "Ga", "Sb", "Sb", "Sb", "Ga", "Ga", "Ga", "Sb", "Sb", "Sb", "Ga", "Ga", "Ga", "Sb", "Sb", "Sb", "Ga", "Ga", "Ga", "Sb", "Sb", "Sb", "Ga", "Ga", "Ga", "Sb", "Sb", "Sb", "Ga", "Ga", "Ga", "Ga", "Sb", "Sb", "Ga", "Sb", "Ga", "Sb", "Ga", "Ga", "Ga", "Sb", "Sb", "Ga", "Ga", "Sb", "Sb", "Sb", "Ga", "Sb", "Sb", "Sb", "Ga", "Ga", "Sb", "Ga", "Ga", "Ti", "Ti", "Ti", "Ti", "Ti", "Ti", "Ti", "Ti", "Ti", "Ti", "C", "C", "C", "C", "C", "C", "C", "C", "C", "C", "Ti", "Ti", "Ti", "Ti", "Ti", "Ti", "Ti", "Ti", "Ti", "Ti", "Al", "Al", "Al", "Al", "Al", "Al", "Al", "Al", "Al", "Al", "Ti", "Ti", "Ti", "Ti", "Ti", "Ti", "Ti", "Ti", "Ti", "Ti", "C", "C", "C", "C", "C", "C", "C", "C", "C", "C", "Ti", "Ti", "Ti", "Ti", "Ti", "Ti", "Ti", "Ti", "Ti", "Ti", "Al", "Al", "Al", "Al", "Al", "Al", "Al", "Al", "Al", "Al", "Ti", "Ti", "Ti", "Ti", "Ti", "Ti", "Ti", "Ti", "Ti", "Ti", "C", "C", "C", "C", "C", "C", "C", "C", "C", "C", "Ti", "Ti", "Ti", "Ti", "Ti", "Ti", "Ti", "Ti", "Ti", "Ti", "Al", "Al", "Al", "Al", "Al", "Al", "Al", "Al", "Al", "Al"], "cartesian_positions_angstrom": [[-10.898, 5.17, -18.927], [-8.277, 0.897, -18.916], [-8.272, 3.944, -18.918], [-10.896, 2.11, -18.92], [-0.486, 0.282, -18.894], [-0.492, 3.337, -18.894], [-5.67, 5.815, -18.888], [-5.678, 2.757, -18.878], [-3.083, 1.531, -18.878], [-3.088, 4.575, -18.874], [-7.397, 5.577, -17.786], [-10.008, 3.715, -17.777], [-10.009, 0.681, -17.76], [-12.62, 4.96, -17.749], [-12.619, 1.894, -17.738], [-7.409, 2.524, -17.721], [-4.803, 4.386, -17.714], [-2.215, 0.076, -17.722], [-4.82, 1.318, -17.714], [-2.223, 3.13, -17.699], [-9.143, 5.34, -16.697], [-6.564, 1.064, -16.605], [-1.33, 4.75, -16.607], [-11.738, 3.516, -16.613], [-11.726, 0.434, -16.608], [-9.152, 2.285, -16.604], [-1.324, 1.68, -16.578], [-3.916, 6.039, -16.577], [-3.969, 2.927, -16.555], [-6.531, 4.165, -16.556], [-0.476, 6.115, -14.436], [-10.97, 2.07, -14.421], [-6.201, 2.52, -14.391], [-3.038, 1.708, -14.356], [-7.655, 5.54, -14.374], [-10.671, 5.006, -14.344], [-0.543, 3.236, -14.295], [-4.22, 4.586, -14.232], [-0.067, 0.084, -12.016], [-10.769, 1.472, -11.876], [-6.325, 1.683, -11.864], [-4.423, 5.951, -11.777], [-8.461, 0.165, -11.858], [-2.368, 1.422, -11.78], [-0.043, 4.6, -9.891], [-8.624, 4.615, -9.8], [-10.832, 3.142, -9.828], [-2.238, 3.098, -9.736], [-4.385, 4.578, -9.574], [-6.492, 3.071, -9.627], [-12.994, 6.09, -7.655], [-10.852, 1.565, -7.643], [-8.71, 6.123, -7.603], [-2.129, 1.54, -7.59], [-6.539, 1.498, -7.536], [-4.32, 0.076, -7.518], [0.0, 4.599, -5.42], [-8.672, 4.599, -5.42], [-4.336, 4.599, -5.42], [-10.84, 3.066, -5.42], [-6.504, 3.066, -5.42], [-2.168, 3.066, -5.42], [-10.84, 1.533, -3.252], [-6.504, 1.533, -3.252], [-2.168, 1.533, -3.252], [-8.672, 0.0, -3.252], [-4.336, 0.0, -3.252], [0.0, 0.0, -3.252], [-8.672, 4.599, -1.084], [-4.336, 4.599, -1.084], [0.0, 4.599, -1.084], [-6.504, 3.066, -1.084], [-2.168, 3.066, -1.084], [-10.84, 3.066, -1.084], [-6.504, 1.533, 1.084], [-2.168, 1.533, 1.084], [-10.84, 1.533, 1.084], [-4.336, 0.0, 1.084], [0.0, 0.0, 1.084], [-8.672, 0.0, 1.084], [-4.336, 4.599, 3.252], [0.0, 4.599, 3.252], [-8.672, 4.599, 3.252], [-2.168, 3.066, 3.252], [-10.84, 3.066, 3.252], [-6.504, 3.066, 3.252], [-2.168, 1.533, 5.42], [-10.84, 1.533, 5.42], [-6.504, 1.533, 5.42], [0.0, 0.0, 5.42], [-8.672, 0.0, 5.42], [-4.336, 0.0, 5.42], [-2.151, 3.145, 7.523], [-4.365, 4.587, 7.548], [-12.964, 4.607, 7.581], [-6.518, 3.057, 7.622], [-8.657, 4.645, 7.638], [-10.812, 3.055, 7.622], [-2.191, 1.499, 9.57], [-0.045, 0.026, 9.726], [-8.6, 0.144, 9.773], [-4.331, 6.159, 9.651], [-10.86, 1.536, 9.829], [-6.418, 1.644, 9.886], [-10.876, 3.368, 11.744], [-2.25, 2.878, 11.753], [-0.229, 4.535, 11.823], [-8.589, 4.666, 11.85], [-4.131, 4.708, 11.833], [-6.35, 3.258, 12.096], [-6.259, 0.957, 14.277], [-11.19, 0.195, 14.292], [-2.392, 1.861, 14.292], [-0.842, 4.856, 14.404], [-8.495, 5.239, 14.443], [-10.914, 3.081, 14.431], [-3.621, 5.485, 14.377], [-6.089, 3.822, 14.564], [-4.356, 1.222, 16.549], [-9.527, 0.61, 16.626], [-1.785, 0.004, 16.554], [-12.143, 4.899, 16.602], [-6.954, 5.49, 16.639], [-1.712, 3.115, 16.622], [-12.139, 1.827, 16.617], [-9.464, 3.708, 16.684], [-6.924, 2.444, 16.709], [-4.333, 4.278, 16.629], [-13.029, 0.216, 17.717], [-13.011, 3.289, 17.744], [-2.61, 1.458, 17.731], [-10.401, 5.134, 17.76], [-5.198, 5.734, 17.747], [-7.807, 0.819, 17.793], [-10.414, 2.059, 17.758], [-2.606, 4.531, 17.753], [-5.201, 2.651, 17.772], [-7.786, 3.904, 17.841], [-0.88, 1.659, 18.892], [-11.292, 0.44, 18.914], [-11.289, 3.507, 18.912], [-0.868, 4.747, 18.904], [-3.469, 5.977, 18.904], [-3.472, 2.885, 18.905], [-6.068, 1.03, 18.938], [-8.691, 2.266, 18.951], [-8.674, 5.357, 18.96], [-6.056, 4.111, 18.955], [-9.567, 3.814, 21.211], [-9.573, 0.748, 21.212], [-12.165, 5.05, 21.196], [-12.166, 1.977, 21.195], [-1.752, 0.14, 21.193], [-4.333, 4.457, 21.204], [-1.745, 3.2, 21.194], [-4.35, 1.376, 21.201], [-6.952, 5.657, 21.216], [-6.956, 2.584, 21.214], [-11.283, 3.521, 23.488], [-11.283, 0.455, 23.489], [-0.876, 4.749, 23.485], [-0.875, 1.683, 23.488], [-3.474, 5.979, 23.488], [-6.076, 4.135, 23.488], [-3.474, 2.911, 23.488], [-6.076, 1.069, 23.491], [-8.68, 5.36, 23.49], [-8.68, 2.294, 23.49], [-10.41, 5.145, 24.642], [-10.41, 2.079, 24.642], [-13.012, 0.239, 24.64], [-13.012, 3.306, 24.64], [-2.603, 1.468, 24.642], [-5.204, 5.759, 24.643], [-2.603, 4.534, 24.641], [-5.204, 2.693, 24.642], [-7.807, 0.852, 24.642], [-7.806, 3.918, 24.642], [-9.537, 3.702, 25.796], [-9.537, 0.636, 25.796], [-12.139, 4.929, 25.795], [-12.139, 1.863, 25.795], [-1.732, 0.024, 25.796], [-4.332, 4.316, 25.796], [-1.732, 3.09, 25.796], [-4.332, 1.251, 25.796], [-6.935, 5.542, 25.797], [-6.934, 2.476, 25.796], [-11.259, 3.399, 28.082], [-11.26, 0.334, 28.082], [-0.853, 4.626, 28.082], [-0.853, 1.56, 28.083], [-3.454, 5.853, 28.083], [-6.056, 4.014, 28.082], [-3.454, 2.787, 28.083], [-6.056, 0.947, 28.082], [-8.658, 5.239, 28.083], [-8.657, 2.174, 28.082], [-9.537, 3.708, 30.369], [-9.537, 0.642, 30.369], [-12.139, 4.932, 30.369], [-12.139, 1.867, 30.37], [-1.733, 0.026, 30.369], [-4.335, 4.32, 30.37], [-1.732, 3.092, 30.369], [-4.335, 1.254, 30.37], [-6.936, 5.548, 30.368], [-6.936, 2.482, 30.368], [-10.409, 5.151, 31.522], [-10.408, 2.085, 31.524], [-13.011, 0.243, 31.523], [-13.011, 3.309, 31.523], [-2.605, 1.47, 31.523], [-5.207, 5.764, 31.524], [-2.606, 4.536, 31.523], [-5.207, 2.698, 31.523], [-7.808, 0.86, 31.522], [-7.807, 3.926, 31.523], [-11.28, 3.529, 32.676], [-11.28, 0.462, 32.675], [-0.876, 4.752, 32.675], [-0.876, 1.685, 32.677], [-3.478, 5.979, 32.676], [-6.079, 4.142, 32.676], [-3.479, 2.913, 32.674], [-6.079, 1.077, 32.675], [-8.678, 5.372, 32.675], [-8.678, 2.305, 32.677], [-9.54, 3.857, 34.962], [-9.547, 0.775, 34.959], [-12.166, 5.055, 34.95], [-12.161, 1.99, 34.952], [-1.768, 0.14, 34.955], [-4.364, 4.441, 34.965], [-1.765, 3.208, 34.953], [-4.36, 1.371, 34.964], [-6.956, 5.675, 34.968], [-6.946, 2.609, 34.967]]}}], "notes_on_the_results": {"notes": ["the chemical potentials given are in the middle of the range that the two crystals allow; the search could add or remove atoms at those, as if from a reservoir, and the interface energy includes what that gained; had the two crystals been their only source, with pure elements left over, the same cells would give about 1.1 J/m², or less if those elements reacted in turn", "the calculated gap is 0.2 to 0.4 eV narrower than the measured one"]}, "run_times": ["structure search with the learned potential PET-MAD (238 atoms): 1,120 s on 16 vCPUs (AMD EPYC).", "r²SCAN relaxation in our DFT code (238 atoms): 312 s on 60 vCPUs (AMD EPYC).", "r²SCAN single point in our DFT code (238 atoms): 607 s on 60 vCPUs (AMD EPYC)."]}